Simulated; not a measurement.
{"formula": "Pb2MnAlS5", "space_group": "Cmc2_1", "property": "relaxed structure and formation energy", "method": {"name": "r²SCAN", "program": "dft", "known_error": "On compounds other than oxides and halides in our tests, it missed measured formation enthalpies by 0.06 eV per atom and volumes by 1.6% on average. Its competing phases and elements may have used any of our builds. Put on one zero, their energies agreed within 0.13 meV per atom in nine of ten, but about one magnetic run in fifty ended in another state."}, "notes": ["A learned potential took the relaxation's first steps, and DFT finished it. No distortion of lower symmetry was looked for, except any that an order of spins or orbitals brings, so the crystal may be unstable against one.", "The values with spin–orbit coupling rest on a further run, with no atom moved and the spins started along c. All the others leave it out. In our tests on four compounds of Pb, formation energies lay 0.12 eV per atom below measured enthalpies on average without the coupling, and 0.03 below with it.", "The hull is built from a list of measured and predicted phases of these elements, in the same method. Most of those were relaxed by a learned potential and then loosely by DFT, which in a few left the potential's cell as it was.", "In our tests the cohesive energies of 22 transition metals missed by 0.4 eV per atom on average, and a compound carries its elements' errors in proportion.", "Without spin–orbit coupling, which lowers free atoms of Tl, Pb, Bi and Po, the cohesive energy is too high.", "A label such as Pb1 counts that element's sites, in the structure's order.", "Our list of phases has no other structure of this formula, so none was compared.", "Its gap is called direct or indirect in the zone of the magnetic cell, which is twice as large as the crystal's primitive cell and folds its bands.", "Without spin–orbit coupling, the gap in r²SCAN of a compound of Pb, Bi or Po can be far wider than the real one, as it is in PbTe and Bi₂Te₃.", "r²SCAN can choose the wrong magnetic order, or give one to a crystal that really has none."], "caution": "Some of these results are doubtful; see the notes after them.", "values": {"formation_energy_eV_per_atom": -0.882, "energy_above_hull_meV_per_atom": 35, "cohesive_energy_eV_per_atom": 3.91, "band_gap_eV": 0.24, "gap_is_direct": false, "least_direct_gap_eV": 0.57, "density_g_per_cm3": 5.36, "volume_Å3_per_atom": 22.62, "magnetic_order": "antiferromagnetic", "kind_of_order_is_decided_in_this_method": true, "net_moment_μB_per_formula_unit": 0.0, "formation_energy_with_spin_orbit_eV_per_atom": -0.829, "band_gap_with_spin_orbit_eV": 0.23, "dimensions_of_bonding": 3, "is_polar": true, "nearest_neighbours_Å": {"Al–S": 2.22, "Mn–S": 2.41, "Pb–S": 2.75}, "neighbours": {"Pb1": "7 S at 2.81 to 3.33 Å [1 more S at 3.84 Å]", "Pb2": "6 S at 2.75 to 3.23 Å [2 more S at 3.82 Å]", "Mn": "6 S (5 at 2.41 to 2.50 and 1 at 3.15 Å) [MnS₆ octahedron, uneven bonds, angles 80 to 99°]", "Al": "4 S (1 at 2.22, 2 at 2.27 and 1 at 2.28 Å) [AlS₄ tetrahedron, angles 104 to 114°]", "S1": "2 Al at 2.27 Å (108° apart), 2 Pb at 3.08 and 3.33 Å and 1 Mn at 3.15 Å", "S2": "2 Mn at 2.41 Å (99° apart) and 3 Pb (1 at 2.99 and 2 at 3.19 Å)", "S3": "1 Al at 2.28 Å and 2 Mn at 2.44 Å", "S4": "1 Mn at 2.50 Å and 4 Pb (2 at 2.75 and 2 at 3.03 Å)", "S5": "1 Al at 2.22 Å and 4 Pb (2 at 2.81 and 2 at 3.23 Å)"}, "shortest_distances_of_other_pairs_Å": {"Mn–Al": 3.44, "Pb–Pb": 3.68, "Mn–Mn": 3.68, "Al–Al": 3.68, "Pb–Mn": 3.84}, "lowest_mixture_of_other_formulas": [{"formula": "PbAl2S4", "space_group": "Fddd", "share_of_atoms": 0.389, "formation_energy_eV_per_atom": -1.135, "structure_is_by_analogy": true}, {"formula": "PbS", "space_group": "Fm-3m", "share_of_atoms": 0.333, "formation_energy_eV_per_atom": -0.666, "structure_is_from": "the Materials Project"}, {"formula": "MnS2", "space_group": "P-3m1", "share_of_atoms": 0.167, "formation_energy_eV_per_atom": -0.782, "structure_is_by_analogy": true}, {"formula": "MnS", "space_group": "F-43m", "share_of_atoms": 0.111, "formation_energy_eV_per_atom": -1.12, "structure_is_from": "the Materials Project"}], "energy_above_that_mixture_meV_per_atom": 35}, "structure": {"cell": {"a": 3.682, "b": 18.029, "c": 12.267}, "sites": [["Pb", "4a", 0, 0.1137, 0], ["Pb", "4a", 0, 0.1166, 0.3484], ["Mn", "4a", 0, 0.2146, 0.7247], ["Al", "4a", 0, 0.4379, 0.1473], ["S", "4a", 0, 0.0408, 0.7507], ["S", "4a", 0, 0.2827, 0.3518], ["S", "4a", 0, 0.3151, 0.1021], ["S", "4a", 0, 0.3511, 0.6888], ["S", "4a", 0, 0.4961, 0.9874]], "relaxed_in": "r²SCAN", "before_relaxation": {"source": "a calculated one from the Alexandria database", "space_group": "Cmc2_1", "cell": {"a": 3.688, "b": 18.161, "c": 12.292}, "sites": [["Pb", "4a", 0, 0.1134, 0], ["Pb", "4a", 0, 0.115, 0.3503], ["Mn", "4a", 0, 0.2164, 0.7277], ["Al", "4a", 0, 0.4366, 0.151], ["S", "4a", 0, 0.0405, 0.7551], ["S", "4a", 0, 0.2814, 0.3545], ["S", "4a", 0, 0.3145, 0.1058], ["S", "4a", 0, 0.35, 0.6886], ["S", "4a", 0, 0.4942, 0.9899]]}}, "notes_on_the_results": {"notes": ["Through its 7 S, Pb1 shares faces with 3 Pb and 1 Mn, an edge with 1 Pb, and corners with 6 Pb, 4 Mn and 4 Al. Through its 6 S, Pb2 shares a face with 1 Pb, edges with 3 Pb and 2 Mn, and corners with 6 Pb (Pb–S–Pb 126 to 155°), 1 Mn and 4 Al. Through its 6 S, Mn shares a face with 1 Pb, edges with 2 Pb, 2 Mn and 2 Al, and corners with 5 Pb. Through its 4 S, Al shares edges with 2 Mn, and corners with 8 Pb and 2 Al (Al–S–Al 108°).", "The formation energy is relative to fcc Pb, antiferromagnetic δ-Mn (lower in r²SCAN than its usual form), fcc Al and orthorhombic S₈.", "The MnS in the mixture lies 45 meV per atom below its usual form, which is in space group Fm-3m (COD 9008675).", "Spin–orbit coupling changes the gap by at most a third, and on average narrows the direct gaps by under a third of the least one, so the bands are taken not to be inverted by it. Its band edges weren't searched for again with spin–orbit coupling, so its gap with that may be too wide."]}, "run_times": {"relaxation_and_ground_state": ["The learned potential PET-OMat, first guess at the structure, which DFT may not use (18 atoms): 11 s on 4 vCPUs (AMD EPYC).", "r²SCAN single point (18 atoms, 40 k-points, spin-polarised): 66 s on 4 vCPUs (Intel Xeon).", "r²SCAN single point, 10 runs (spin-polarised, light settings): from 26 s (36 atoms, 72 k-points) to 3.7 min (72 atoms, 40 k-points) on 16 vCPUs, summing to 11 min.", "r²SCAN relaxation, 5 runs (spin-polarised): from 51 s (18 atoms, 81 k-points, 10 steps) to 3.7 min (36 atoms, 120 k-points, 2 steps) on 16 vCPUs (Intel Xeon), summing to 8.5 min.", "r²SCAN single point with band energies, 3 runs (36 atoms, spin-polarised): from 41 s (20 k-points, bands at 13 k-points) to 19 min (120 k-points, bands at 77 k-points) on 16 vCPUs (Intel Xeon), summing to 22 min.", "r²SCAN+SOC single point with band energies (36 atoms, 20 k-points, bands at 13 k-points): 1.9 min on 16 vCPUs (Intel Xeon).", "Together these used 12 vCPU-hours."]}}